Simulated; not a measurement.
{"material": "amorphous Ta₄₅Si₃₀Hf₂₅ oxide", "family": "optical oxide films and glasses", "design": {"base": "Ta", "second": "Hf", "second_percent": 25, "third": "Si", "third_percent": 30, "fourth": null, "fourth_percent": 0}, "nominal_atomic_percent": {"Hf": 7.75, "O": 68.99, "Si": 9.3, "Ta": 13.95}, "method": "One cell of this glass, which learned potentials quenched from the melt and DFT then relaxed. One cell's values scatter about the glass's. Springs kept the hot anions from pairing. So fast a quench leaves more disorder than a real glass has, and the composition may really crystallise or unmix. VASP then calculated the cells in r²SCAN+rVV10 at one k-point, without spin. A cell counts as relaxed if no force is over 0.15 eV/Å. A learned potential proposes how the ions follow a strain or a field, and directions in which it slides are pinned. That can leave one cell's modulus a fifth too high. The moduli are Voigt's averages, an upper bound. Neighbours are counted within 1.32 times the cation's usual distance to its three nearest anions, and their means are over the cations. The mean bond length averages each kind of bond's median. The formation energy is from the elements' crystals and molecules, whose runs had their own cutoff and k-meshes, with no correction. The electrons' responses are plain r²SCAN's. The spectrum is of independent electrons on a finer mesh, with the empty bands raised by HSE06's shift. Tauc's line is fitted where α is 30,000 to 200,000 per cm, and no gap is given where it ends well below the cells' lowest transitions. The index is at 633 nm, from ε∞ in a finite field, with that spectrum's dispersion.", "check_against_measurements": {"summary": "Against measurements on dense films and bulk glasses of oxides and oxynitrides, this method's mean error, and its root-mean-square error in a change, were: density 1% low and 5% (45 cases); Young's modulus 18% low and 21% (29 cases); index 1% high and 3% (34 cases); dielectric constant κ 3% low and 37% (76 cases); Tauc gap 13% low and 23% (31 cases, and 1 with no value). Over amorphous materials of all sorts, they were 1% high and 2% for 50 bond lengths, and 1% high and 13% for 53 coordination numbers. No formation energy or thermal conductivity was compared.", "properties": {"density": {"bar": "met", "least_change_taken_as_resolved": "12%"}, "Young's modulus": {"bar": "missed, with an error in a change of 21% (23% among films), against a bar of 11% and 64% for predicting no change", "least_change_taken_as_resolved": "26%"}, "refractive index": {"bar": "missed, with an error in a change of 4.1% among films, against a bar of 3.5% and 19% for predicting no change", "least_change_taken_as_resolved": "7%"}, "dielectric constant κ": {"bar": "missed, with an error in a change of 37% (45% among films), against a bar of 15% and 90% for predicting no change", "least_change_taken_as_resolved": "57%"}, "Tauc gap": {"bar": "missed, with an error in a change of 23%, against a bar of 9% and 39% for predicting no change", "least_change_taken_as_resolved": "26%"}, "mean bond length": {"bar": "missed, with an error in a change of 2.7% among films, against a bar of 2% and 22% for predicting no change", "least_change_taken_as_resolved": "4%"}, "mean coordination number": {"bar": "missed, with an error in a change of 13% (15% among films), against a bar of 10% and 69% for predicting no change", "least_change_taken_as_resolved": "17%"}}}, "atoms_in_the_cell": {"Hf": 8, "O": 71, "Si": 10, "Ta": 14}, "density_g_per_cm3": 5.966, "youngs_modulus_gpa": 79.537, "mean_coordination": 5.062, "mean_bond_length_angstrom": 1.886, "formation_energy_ev_per_atom": -3.144, "bulk_modulus_gpa": 55.937, "shear_modulus_gpa": 31.487, "failures": [], "structure_from_the_learned_potential": {"cubic_cell_side_angstrom": 11.503, "positions_angstrom": {"Hf": [[9.99, 9.902, 0.146], [8.179, 11.339, 5.578], [8.539, 5.679, 6.3], [2.358, 6.135, 7.78], [2.693, 0.29, 8.845], [7.267, 4.904, 1.033], [4.401, 5.832, 10.936], [9.975, 6.586, 0.384]], "O": [[7.24, 1.913, 4.618], [7.015, 10.872, 3.562], [9.609, 10.219, 4.771], [0.109, 2.529, 2.556], [0.316, 6.109, 7.436], [1.742, 2.069, 8.839], [2.881, 10.158, 6.76], [0.985, 2.69, 11.243], [11.348, 7.582, 4.336], [10.002, 1.795, 0.36], [5.752, 2.18, 9.434], [2.756, 4.736, 6.157], [4.772, 11.139, 2.507], [9.314, 3.012, 3.526], [6.169, 11.104, 8.728], [6.86, 6.799, 6.13], [7.153, 9.231, 10.224], [8.842, 8.378, 0.848], [7.79, 1.497, 2.098], [4.5, 9.229, 4.991], [8.459, 1.028, 9.611], [9.949, 5.067, 5.043], [5.259, 3.429, 5.543], [6.891, 8.105, 3.886], [3.499, 1.095, 10.537], [5.52, 4.222, 11.419], [3.849, 10.165, 9.699], [3.985, 5.554, 3.484], [10.661, 3.34, 7.837], [4.393, 8.052, 2.546], [3.795, 5.883, 9.075], [11.011, 8.309, 10.733], [7.654, 3.913, 6.387], [1.703, 7.767, 8.923], [1.355, 0.656, 6.639], [10.741, 0.766, 8.369], [9.825, 1.225, 5.863], [0.576, 5.205, 3.307], [11.332, 7.191, 1.708], [2.0, 0.734, 1.716], [10.981, 8.909, 7.36], [3.008, 7.484, 6.425], [1.165, 10.508, 9.33], [7.904, 3.4, 11.32], [8.642, 10.99, 7.448], [5.265, 7.724, 10.457], [10.682, 5.428, 10.441], [3.206, 6.212, 0.962], [11.267, 11.132, 0.978], [2.075, 7.311, 3.11], [4.182, 0.934, 7.691], [0.799, 10.021, 5.173], [3.291, 3.685, 10.593], [6.005, 6.521, 1.052], [6.383, 9.401, 1.445], [9.047, 7.765, 5.628], [5.009, 8.733, 7.552], [9.205, 5.772, 8.102], [0.354, 2.996, 5.364], [8.355, 11.069, 0.631], [7.998, 6.421, 10.996], [6.628, 1.485, 6.948], [7.128, 9.64, 5.915], [1.341, 4.569, 9.158], [9.882, 10.283, 9.702], [4.339, 2.139, 1.533], [3.08, 2.702, 3.861], [2.814, 0.091, 4.419], [6.887, 3.881, 2.749], [9.105, 5.354, 1.628], [6.232, 0.986, 0.219]], "Si": [[3.424, 6.74, 2.46], [9.388, 11.497, 8.748], [1.975, 11.014, 5.664], [7.802, 2.662, 3.227], [0.541, 6.823, 3.076], [1.846, 3.238, 9.948], [5.676, 1.062, 8.255], [3.827, 8.84, 6.441], [7.443, 8.144, 5.457], [6.687, 2.761, 5.935]], "Ta": [[8.224, 1.624, 11.364], [0.273, 1.522, 1.049], [4.724, 2.364, 11.116], [5.421, 9.407, 9.252], [11.242, 1.799, 6.852], [10.947, 3.852, 4.013], [10.885, 5.041, 8.62], [3.742, 4.18, 4.75], [0.314, 8.919, 9.095], [7.001, 7.924, 0.082], [3.409, 1.043, 2.795], [5.499, 9.255, 3.41], [10.749, 8.932, 5.471], [6.764, 11.291, 1.715]]}}, "structure_relaxed_by_dft": {"cubic_cell_side_angstrom": 11.439, "positions_angstrom": {"Hf": [[9.941, 9.819, 0.204], [8.122, 11.311, 5.534], [8.471, 5.677, 6.297], [2.306, 6.08, 7.757], [2.654, 0.283, 8.71], [7.242, 4.864, 1.002], [4.35, 5.786, 10.874], [9.922, 6.539, 0.442]], "O": [[7.177, 1.878, 4.56], [7.021, 10.819, 3.524], [9.525, 10.182, 4.695], [0.096, 2.534, 2.535], [0.241, 6.134, 7.452], [1.725, 2.093, 8.719], [2.844, 10.078, 6.731], [0.992, 2.639, 11.161], [11.302, 7.542, 4.393], [9.955, 1.751, 0.286], [5.754, 2.158, 9.352], [2.694, 4.677, 6.167], [4.785, 11.088, 2.495], [9.253, 2.993, 3.558], [6.176, 10.998, 8.652], [6.778, 6.773, 6.108], [7.138, 9.116, 10.122], [8.775, 8.322, 0.902], [7.772, 1.502, 2.036], [4.441, 9.134, 4.955], [8.423, 1.018, 9.457], [9.9, 5.079, 5.046], [5.215, 3.38, 5.53], [6.885, 8.052, 3.843], [3.459, 1.113, 10.406], [5.514, 4.194, 11.309], [3.826, 10.139, 9.599], [3.966, 5.555, 3.507], [10.565, 3.319, 7.836], [4.407, 8.028, 2.504], [3.796, 5.848, 8.993], [10.946, 8.225, 10.705], [7.631, 3.888, 6.319], [1.731, 7.743, 8.9], [1.407, 0.668, 6.623], [10.73, 0.697, 8.306], [9.766, 1.238, 5.861], [0.598, 5.213, 3.296], [11.239, 7.241, 1.766], [2.008, 0.715, 1.683], [10.96, 8.914, 7.339], [2.926, 7.404, 6.361], [1.167, 10.464, 9.356], [7.891, 3.392, 11.199], [8.653, 10.817, 7.361], [5.192, 7.696, 10.44], [10.642, 5.362, 10.463], [3.172, 6.163, 0.98], [11.187, 11.048, 1.067], [2.081, 7.34, 3.11], [4.189, 0.915, 7.604], [0.767, 10.028, 5.1], [3.274, 3.689, 10.529], [5.957, 6.458, 1.046], [6.358, 9.352, 1.422], [8.972, 7.763, 5.664], [4.958, 8.616, 7.498], [9.076, 5.738, 8.133], [0.366, 3.001, 5.343], [8.306, 11.016, 0.561], [7.979, 6.367, 10.974], [6.651, 1.44, 6.89], [7.001, 9.628, 5.838], [1.316, 4.568, 9.116], [9.844, 10.206, 9.689], [4.342, 2.134, 1.503], [3.032, 2.705, 3.814], [2.853, 0.086, 4.396], [6.828, 3.854, 2.721], [9.086, 5.264, 1.674], [6.2, 0.989, 0.181]], "Si": [[3.421, 6.73, 2.465], [9.363, 11.372, 8.668], [1.974, 10.959, 5.617], [7.76, 2.644, 3.189], [0.554, 6.837, 3.104], [1.833, 3.222, 9.877], [5.679, 1.02, 8.187], [3.769, 8.743, 6.397], [7.368, 8.12, 5.436], [6.656, 2.734, 5.889]], "Ta": [[8.178, 1.605, 11.213], [0.264, 1.495, 1.048], [4.701, 2.35, 11.017], [5.376, 9.321, 9.18], [11.203, 1.812, 6.844], [10.883, 3.865, 3.997], [10.771, 5.027, 8.624], [3.697, 4.163, 4.752], [0.32, 8.875, 9.085], [6.947, 7.885, 0.101], [3.399, 1.062, 2.774], [5.489, 9.231, 3.412], [10.667, 8.925, 5.46], [6.737, 11.245, 1.684]]}}, "run_times": ["melt and quench on the learned potential PET-MAD-S 1.6 (with VASP's single points, to correct its pressure), 6 runs (100 to 103 atoms): 5,481 to 6,500 s each on 4 vCPUs (AMD EPYC).", "r²SCAN+rVV10 relaxation in VASP, 6 runs (100 to 103 atoms): 415 to 795 s each on 16 vCPUs (AMD EPYC, Intel Xeon).", "r²SCAN response to a field in VASP, 4 runs (100 atoms): 2,404 to 4,610 s each on 16 vCPUs (AMD EPYC).", "r²SCAN+rVV10 force constants in VASP, 4 runs (100 atoms): 477 to 1,068 s each on 16 vCPUs (AMD EPYC, Intel Xeon).", "r²SCAN+rVV10 elastic constants in VASP, 6 runs (100 to 103 atoms): 898 to 2,275 s each on 16 vCPUs (AMD EPYC, Intel Xeon).", "HSE06 levels in VASP, 4 runs (100 atoms): 171 to 336 s each on 16 vCPUs (AMD EPYC, Intel Xeon).", "r²SCAN optical spectrum in VASP, 4 runs (100 atoms): 476 to 1,187 s each on 16 vCPUs (AMD EPYC, Intel Xeon).", "r²SCAN response to a field in VASP (again, by damped steps, as the Born charges had missed their sum rule) (100 atoms): 1,612 s on 16 vCPUs (Intel Xeon)."]}